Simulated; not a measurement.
{"formula": "AgGaS2", "space_group": "I-42d", "property": "the elastic constants, and the bulk, shear and Young's moduli", "method": {"name": "small strains, starting from the crystal as relaxed in OFR2", "program": "VASP 6.6.1", "run_in": "OFR2", "as_run": ["VASP strained the relaxed crystal, in OFR2."], "in_general": "The cell is strained slightly along each independent direction, its atoms are relaxed, and the elastic constants are read from the stresses, in the ground state's own method and magnetic order. The moduli are Hill's means for a dense polycrystal at 0 K. They say how a perfect crystal gives at first, and nothing of when it yields or breaks. Our DFT code, VASP or ABINIT gives the forces and stresses, and our own scripts fit the constants to them. Outside our DFT code they also relax the atoms, and they correct VASP's stress for its cutoff."}, "notes": ["VASP strained the relaxed crystal, in OFR2."], "values": {"bulk_modulus_in_GPa": 73, "shear_modulus_in_GPa": 19, "Young's_modulus_in_GPa": 52}, "structure": {"cell": {"a": 5.702, "c": 10.417}, "sites": [["Ag", "4a", 0, 0, 0], ["Ga", "4b", 0, 0, 0.5], ["S", "8d", 0.2853, 0.25, 0.125]], "relaxed_in": "OFR2", "starting_structure": "a measured one from the Crystallography Open Database"}, "notes_on_the_results": {"notes": ["Elastic constants in GPa (atoms relaxed under strains of about 1%, x along a and y in the plane of a and b): C₁₁ = 95.4, C₁₂ = 67.6, C₁₃ = 63.2, C₃₃ = 81.9, C₄₄ = 20.2, C₆₆ = 32.7.", "A polycrystal, by Hill's mean: bulk modulus 72.9 GPa, shear modulus 18.8 GPa, Young's modulus 51.8 GPa, Poisson's ratio 0.38."]}, "run_times": {"this_calculation": ["The learned potential PET-OMat, finite-difference Hessian to precondition DFT's relaxation, 5 runs (8 atoms): 8 to 11 s each on 4 vCPUs (Intel Xeon), summing to 47 s.", "VASP, OFR2 relaxation in a fixed cell for the elastic constants, 5 runs (8 atoms, 5×5×5 k-mesh): from 2.3 min (2 steps) to 5.2 min (4 steps) on 16 vCPUs, summing to 17 min.", "Together these used 4.6 vCPU-hours."]}}